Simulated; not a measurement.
{"material": "amorphous SiO₂/largely crystalline HfO₂ with an oxide layer of 50% Po and 50% Th", "family": "dipole layers between amorphous silica and largely crystalline hafnia", "design": {"dopant": "Th", "codopant": "Po", "share": 50}, "added_cations_1e14_per_cm2": {"Po": 3.63, "Th": 3.63}, "method": "Learned potentials made this structure. NEP89 quenched the two films, and PET-MAD relaxed them, and then, with every mass set to 25 u, melted the middle of the stack at 5000 K, held it at 3200 K for 4.5 ps, cooled it to 1400 K in 9 ps and then to 100 K, and relaxed it. r²SCAN at 500 eV (PAW, Γ point, dipole correction) then relaxed it for up to 12 steps, towards 0.12 eV/Å. Atoms tagged 0 stayed where the potentials put them, and those tagged 2 moved as one body. The undoped stacks' and crystalline oxides' values were calculated beforehand in the DFT code, with the same PAW files. A threshold shift is the vacuum step of a blank, which is the same stack with a layer of HfO₂, less this stack's.", "check_against_measurements": "This method missed its check: for six elements, differences between mean shifts were 0.32 V off, where 0.25 was allowed and predicting no change gives 0.44. That supports a large change's direction, and not its size. The other quantities are unchecked. No measured shift was compared for Po. No measured shift was compared for Th.", "limits": "There is no silicon channel, gate metal or fixed charge, and the layer was put at the interface by hand. The potentials have no explicit long-range electrostatics. PET-MAD's energies favour large dipoles more than r²SCAN's do, so it probably exaggerates differences between layers. The slab's free faces can set its gap. The melt's height is fixed by an assumed volume for each oxide, which the added thickness mostly repeats.", "note": "This is one small glass. Its step scatters from glass to glass by 0.6 to 1.2 V, depending on the layer, so only the mean of many is a prediction. A state's shares are as the DFT code divides it among the atoms, and another division would give other shares.", "zero_of_the_shifts": "The blank only adds HfO₂ to HfO₂, which should shift nothing, yet its vacuum step lies 0.26 ± 0.05 V from that of the stack with no layer, for an unknown cause. So the zero of these shifts is unsure by about that much, and those from the blank were mostly more negative than the measured ones.", "threshold_shift_of_all_cells_V": {"mean": -0.834, "standard_error": 0.07, "cells": 127, "mean_from_the_stack_with_no_layer": -0.569}, "r2SCAN": {"vacuum_step_hafnia_less_silica_eV": -0.562, "slab_gap_eV": 2.986, "highest_filled_state_shares": {"O": 0.94, "Si": 0.02, "Hf": 0.04, "Po": 0.0, "Th": 0.0}, "lowest_empty_state_shares": {"O": 0.45, "Si": 0.04, "Hf": 0.0, "Po": 0.5, "Th": 0.0}, "threshold_shift_V": -0.414, "largest_force_left_eV_per_angstrom": 0.468, "dopants": {"Po": {"effective_coordination_number": 3.92, "oxygen_bond_angstrom": 2.096, "share_of_its_oxygens_on_Si": 0.67, "share_of_its_oxygens_on_Hf": 0.39}, "Th": {"effective_coordination_number": 5.45, "oxygen_bond_angstrom": 2.329, "share_of_its_oxygens_on_Si": 0.47, "share_of_its_oxygens_on_Hf": 0.41}}, "Si_O_Si_bridges": 36, "oxygens_on_one_Si": 25, "O_O_bonds": 0}, "structure_from_the_learned_potentials": {"cell_angstrom": [10.5, 10.5, 30.0], "elements": "O O O O O O Si O Si Si Si O O O O O Si Si Si O O O O O O Si Si Si O O O Si O O O O Si O O O O Si O O O O Si Si O O Si Si O O Si O O O O O Si Si Si Si O O O Si O O O Si O O Hf O O Hf O Hf O O O Hf O Hf O O O O Hf O Hf Hf Hf Hf O O O O O O Hf O O O Hf O Hf O O O O Hf O O Hf Hf O O O Hf O O Hf O Hf O O O Hf Hf O O O Hf Hf O O O O Hf O O O O Po Th Po O O O O O O Th O Th O O O O Th O O Po Po O", "tags": "101110011011010001010010011000100001011110010000100011110011111001010101211122122221221112212111211211222111121122221212211221122111221221112221111111111111111111111111", "positions_angstrom": [[7.95, 2.485, 10.205], [5.072, 6.774, 6.609], [7.445, 8.051, 13.311], [8.651, 5.426, 12.401], [9.288, 7.61, 10.847], [7.881, 7.636, 6.272], [1.552, 8.604, 6.614], [4.466, 7.045, 10.04], [3.24, 5.966, 9.786], [4.148, 9.952, 6.447], [6.475, 8.971, 12.402], [9.59, 3.629, 14.11], [2.979, 3.093, 6.516], [0.665, 8.238, 16.441], [3.766, 5.393, 8.339], [9.77, 1.144, 8.704], [4.413, 2.364, 6.748], [4.117, 1.43, 11.854], [8.202, 1.289, 9.107], [3.247, 4.849, 10.918], [1.189, 4.68, 8.098], [5.832, 3.13, 6.44], [7.248, 0.376, 18.849], [2.469, 7.542, 7.479], [9.342, 5.638, 5.551], [0.436, 2.186, 18.686], [10.103, 0.356, 13.749], [9.357, 4.074, 5.997], [6.7, 7.83, 8.463], [0.802, 9.751, 7.478], [1.583, 6.456, 9.784], [0.252, 5.694, 8.959], [4.373, 0.968, 5.899], [9.897, 6.681, 7.959], [2.63, 5.498, 6.016], [7.103, 6.127, 10.332], [3.447, 0.871, 8.901], [3.954, 0.565, 13.208], [0.611, 9.84, 10.095], [3.114, 2.682, 12.286], [9.451, 3.002, 18.945], [7.42, 2.819, 6.72], [1.883, 1.278, 8.718], [5.284, 6.985, 15.315], [0.444, 3.66, 5.91], [4.423, 2.023, 8.336], [1.805, 4.212, 6.641], [0.62, 0.262, 8.717], [4.953, 8.548, 12.894], [3.784, 10.035, 8.039], [9.432, 7.019, 6.418], [6.34, 7.835, 6.886], [1.27, 4.476, 12.782], [9.684, 5.183, 10.045], [6.093, 7.35, 9.903], [7.903, 2.224, 12.588], [8.34, 2.939, 5.311], [7.462, 1.465, 7.653], [6.637, 4.642, 14.798], [3.624, 0.656, 10.499], [2.858, 4.302, 12.395], [8.603, 6.098, 10.95], [3.47, 9.837, 17.77], [3.541, 6.37, 7.064], [8.438, 3.956, 7.396], [7.509, 0.223, 10.11], [2.795, 9.296, 5.742], [7.106, 1.332, 11.37], [5.598, 9.187, 6.322], [6.408, 8.56, 10.864], [0.24, 7.899, 5.875], [1.463, 7.503, 15.25], [7.894, 3.076, 22.67], [3.74, 5.004, 13.526], [2.768, 6.395, 20.642], [1.544, 7.215, 19.454], [7.893, 10.077, 22.671], [4.055, 1.322, 23.168], [4.254, 4.888, 20.855], [1.389, 6.571, 24.263], [7.937, 1.324, 24.628], [10.421, 6.573, 22.869], [10.42, 3.073, 22.871], [5.401, 4.443, 19.201], [2.684, 4.822, 24.639], [1.39, 3.071, 24.263], [1.231, 1.415, 20.009], [2.098, 9.567, 18.611], [8.938, 1.235, 21.017], [7.937, 4.823, 24.626], [6.644, 3.07, 24.257], [3.599, 8.405, 21.004], [9.307, 4.822, 23.155], [2.571, 3.088, 20.286], [5.698, 1.583, 18.29], [8.248, 9.936, 20.322], [0.243, 1.321, 24.683], [1.694, 4.783, 20.8], [7.402, 4.892, 19.446], [5.497, 1.32, 24.689], [9.477, 6.645, 18.701], [7.33, 8.443, 16.358], [1.39, 10.07, 24.263], [0.243, 4.822, 24.685], [2.643, 6.575, 22.682], [6.273, 3.479, 17.486], [0.606, 4.838, 14.816], [9.176, 4.823, 21.126], [8.332, 4.336, 17.502], [10.42, 10.071, 22.872], [6.439, 0.912, 16.461], [3.686, 1.389, 21.098], [5.168, 10.071, 22.876], [6.644, 6.57, 24.256], [2.684, 1.325, 24.64], [5.496, 8.32, 24.688], [6.176, 7.557, 17.714], [9.307, 1.322, 23.156], [0.856, 0.125, 14.707], [2.642, 3.076, 22.68], [7.894, 6.575, 22.67], [8.419, 6.568, 20.327], [6.805, 0.054, 12.505], [2.685, 8.324, 24.637], [4.056, 8.321, 23.166], [9.612, 9.665, 18.931], [0.281, 8.153, 18.358], [5.497, 4.821, 24.688], [7.936, 8.323, 24.625], [7.226, 5.969, 17.042], [2.803, 10.24, 20.504], [8.218, 3.095, 20.587], [0.242, 8.32, 24.685], [5.168, 3.071, 22.876], [4.762, 5.947, 18.1], [6.644, 10.07, 24.258], [9.308, 8.321, 23.155], [8.765, 0.618, 14.662], [4.31, 0.1, 18.971], [9.213, 8.28, 21.078], [5.168, 6.57, 22.874], [4.055, 4.821, 23.167], [2.642, 10.077, 22.681], [1.521, 3.343, 18.529], [5.588, 2.003, 11.486], [9.806, 9.527, 12.8], [8.656, 0.473, 16.86], [7.892, 6.616, 14.886], [9.67, 3.308, 12.128], [7.013, 7.945, 19.537], [4.358, 8.562, 17.314], [0.351, 6.908, 14.178], [6.402, 2.586, 19.988], [4.09, 2.955, 18.839], [2.637, 8.408, 14.541], [2.578, 1.528, 14.798], [2.136, 6.111, 15.777], [6.858, 2.45, 14.722], [9.569, 5.193, 16.14], [4.626, 2.72, 15.141], [2.012, 3.567, 15.418], [0.113, 1.497, 12.696], [4.245, 4.88, 15.671], [3.367, 0.329, 16.519], [8.464, 2.56, 16.475], [0.467, 8.45, 11.578], [4.614, 8.867, 14.86], [0.148, 1.224, 17.427]]}, "structure_after_r2SCAN": {"cell_angstrom": [10.5, 10.5, 30.0], "elements": "O O O O O O Si O Si Si Si O O O O O Si Si Si O O O O O O Si Si Si O O O Si O O O O Si O O O O Si O O O O Si Si O O Si Si O O Si O O O O O Si Si Si Si O O O Si O O O Si O O Hf O O Hf O Hf O O O Hf O Hf O O O O Hf O Hf Hf Hf Hf O O O O O O Hf O O O Hf O Hf O O O O Hf O O Hf Hf O O O Hf O O Hf O Hf O O O Hf Hf O O O Hf Hf O O O O Hf O O O O Po Th Po O O O O O O Th O Th O O O O Th O O Po Po O", "tags": "101110011011010001010010011000100001011110010000100011110011111001010101211122122221221112212111211211222111121122221212211221122111221221112221111111111111111111111111", "positions_angstrom": [[7.987, 2.454, 10.239], [5.072, 6.774, 6.609], [7.595, 7.981, 13.375], [8.656, 5.282, 12.329], [9.345, 7.496, 10.852], [7.881, 7.636, 6.272], [1.552, 8.604, 6.614], [4.505, 7.022, 10.048], [3.254, 5.965, 9.786], [4.148, 9.952, 6.447], [6.624, 8.864, 12.427], [9.636, 3.698, 14.115], [2.979, 3.093, 6.516], [1.198, 8.12, 16.623], [3.766, 5.393, 8.339], [9.77, 1.144, 8.704], [4.413, 2.364, 6.748], [4.161, 1.351, 11.838], [8.202, 1.289, 9.107], [3.267, 4.793, 10.856], [1.189, 4.68, 8.098], [5.832, 3.13, 6.44], [7.978, 0.308, 18.9], [2.469, 7.542, 7.479], [9.342, 5.638, 5.551], [1.162, 2.094, 18.594], [10.274, 0.273, 13.712], [9.357, 4.074, 5.997], [6.7, 7.83, 8.463], [0.802, 9.751, 7.478], [1.593, 6.452, 9.781], [0.252, 5.694, 8.959], [4.373, 0.968, 5.899], [9.897, 6.681, 7.959], [2.63, 5.498, 6.016], [7.135, 6.038, 10.252], [3.447, 0.871, 8.901], [3.974, 0.462, 13.163], [0.64, 9.798, 10.06], [3.152, 2.603, 12.208], [10.176, 2.914, 18.869], [7.42, 2.819, 6.72], [1.883, 1.278, 8.718], [5.484, 6.727, 15.2], [0.444, 3.66, 5.91], [4.423, 2.023, 8.336], [1.805, 4.212, 6.641], [0.62, 0.262, 8.717], [5.114, 8.468, 12.919], [3.784, 10.035, 8.039], [9.432, 7.019, 6.418], [6.34, 7.835, 6.886], [1.325, 4.46, 12.696], [9.7, 5.087, 9.996], [6.138, 7.296, 9.903], [8.017, 2.103, 12.629], [8.34, 2.939, 5.311], [7.462, 1.465, 7.653], [6.753, 4.471, 14.887], [3.658, 0.601, 10.476], [2.901, 4.208, 12.319], [8.622, 5.998, 10.902], [3.992, 9.7, 17.719], [3.541, 6.37, 7.064], [8.438, 3.956, 7.396], [7.524, 0.19, 10.083], [2.795, 9.296, 5.742], [7.167, 1.252, 11.399], [5.598, 9.187, 6.322], [6.567, 8.451, 10.888], [0.24, 7.899, 5.875], [1.777, 7.411, 15.3], [8.783, 2.901, 22.621], [3.853, 4.875, 13.418], [3.713, 6.317, 20.485], [2.17, 7.404, 19.965], [8.782, 9.902, 22.622], [4.944, 1.147, 23.119], [5.11, 4.598, 20.989], [2.279, 6.396, 24.214], [8.826, 1.149, 24.579], [11.311, 6.398, 22.82], [11.31, 2.898, 22.822], [6.118, 4.374, 19.28], [3.574, 4.647, 24.59], [2.279, 2.896, 24.214], [1.878, 1.369, 19.954], [2.693, 9.484, 18.654], [9.731, 1.078, 20.971], [8.826, 4.649, 24.577], [7.534, 2.896, 24.208], [4.605, 8.301, 20.94], [10.196, 4.648, 23.106], [3.308, 2.92, 20.243], [6.352, 1.47, 18.434], [8.962, 9.768, 20.341], [1.133, 1.147, 24.634], [2.601, 4.704, 20.525], [8.12, 4.758, 19.552], [6.387, 1.146, 24.64], [10.187, 6.444, 18.709], [7.545, 8.215, 16.395], [2.28, 9.896, 24.214], [1.132, 4.648, 24.636], [3.533, 6.4, 22.633], [6.927, 3.332, 17.556], [0.788, 4.806, 14.742], [10.022, 4.647, 21.071], [8.873, 4.23, 17.58], [11.309, 9.896, 22.823], [6.926, 0.794, 16.588], [4.47, 1.17, 21.018], [6.057, 9.897, 22.827], [7.533, 6.396, 24.208], [3.574, 1.15, 24.591], [6.386, 8.146, 24.639], [6.649, 7.51, 18.01], [10.196, 1.147, 23.107], [1.032, -0.22, 14.557], [3.531, 2.901, 22.631], [8.784, 6.401, 22.621], [9.191, 6.39, 20.39], [6.922, -0.044, 12.509], [3.574, 8.149, 24.588], [4.946, 8.146, 23.117], [10.226, 9.581, 18.83], [0.935, 8.037, 18.574], [6.386, 4.647, 24.639], [8.826, 8.148, 24.576], [7.427, 5.803, 17.316], [3.587, 9.994, 20.517], [8.997, 2.93, 20.577], [1.132, 8.146, 24.636], [6.057, 2.897, 22.827], [5.147, 6.134, 18.872], [7.533, 9.896, 24.209], [10.197, 8.147, 23.106], [9.023, 0.522, 14.718], [4.943, -0.032, 18.819], [10.083, 8.139, 20.987], [6.058, 6.396, 22.825], [4.944, 4.646, 23.118], [3.531, 9.903, 22.632], [2.321, 3.156, 18.335], [5.648, 1.901, 11.497], [9.81, 9.658, 12.582], [9.272, 0.424, 16.918], [7.91, 6.445, 14.976], [9.716, 3.262, 12.18], [7.773, 7.913, 19.656], [4.82, 8.363, 17.328], [0.632, 6.905, 14.227], [7.123, 2.506, 20.062], [4.815, 2.893, 18.836], [2.989, 8.253, 14.601], [2.713, 1.294, 14.836], [2.364, 5.942, 15.757], [7.162, 2.304, 14.904], [9.786, 5.189, 16.119], [4.834, 2.52, 15.153], [2.137, 3.422, 15.21], [0.331, 1.572, 12.901], [4.369, 4.662, 15.516], [3.743, 0.033, 16.385], [9.047, 2.452, 16.519], [0.474, 8.448, 11.541], [4.94, 8.645, 14.909], [0.789, 1.14, 17.312]]}, "run_times": ["melt and quench of 2 cells with the learned potential PET-MAD, 64 runs (168 atoms): 4,283 to 6,099 s each on 4 vCPUs (AMD EPYC).", "r²SCAN relaxation, 128 runs (168 atoms): 510 to 3,477 s each on 16 vCPUs (AMD EPYC, Intel Xeon).", "HSE06 single point, 4 runs (168 atoms): 760 to 1,526 s each on 16 vCPUs (AMD EPYC, Intel Xeon)."]}